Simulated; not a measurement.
{"formula": "Ba2GaNpO6", "space_group": "Fm-3m", "property": "band gap", "method": {"name": "HSE06, without phonons or spin–orbit coupling", "program": "dft", "known_error": "We have no test on such magnets, and in our tests on four magnetic dioxides of actinides HSE06 missed the measured gap by 0.3 eV on average."}, "notes": ["The least direct gap is taken within one spin.", "Spin–orbit coupling, which is left out, splits a partly filled f shell, and may change this gap markedly.", "The remaining notes are on the crystal's structure and ground state.", "A partly filled 5f shell has several states in r²SCAN, and a calculation can end in one that is up to 0.1 eV per atom above the lowest, with another gap and another ranking of the magnetic orders.", "The ground state's moments on neptunium are the spins alone, without the orbital moments that spin–orbit coupling brings. The real moments on neptunium, and their order, may be quite different, or they may vanish.", "r²SCAN puts the filled 5f levels of neptunium too high and the empty ones too low, so the real gap may be much wider than r²SCAN's, as it was by 1.5 to 2 eV in our tests of three dioxides.", "r²SCAN can choose the wrong magnetic order, or give one to a crystal that really has none."], "caution": "Some of these results are doubtful; see the notes after them.", "values": {"band_gap_eV": 2.54, "gap_type": "indirect", "least_direct_gap_eV": 2.86, "least_direct_gap_at": "L", "band_gap_with_spin_orbit_eV": null}, "structure": {"cell": {"a": 8.308}, "sites": [["Ba", "8c", 0.25, 0.25, 0.25], ["Ga", "4a", 0, 0, 0], ["Np", "4b", 0.5, 0.5, 0.5], ["O", "24e", 0.2426, 0, 0]], "relaxed_in": "r²SCAN", "starting_structure": "a calculated one from the Alexandria database"}, "ground_state": {"method": "r²SCAN", "program": "dft", "energy_above_hull_meV_per_atom": 10, "band_gap_eV": 0.64, "band_gap_with_spin_orbit_eV": 0.57, "magnetic_order": "ferromagnetic", "kind_of_order_is_decided_in_this_method": false}, "notes_on_the_results": {"notes": ["Both edges belong to the majority spin.", "HSE06's state is the lower of two that were found with the d or f orbitals filled differently, by 45 meV per atom.", "HSE06 with spin–orbit coupling isn't set up here for magnets. The change that the coupling makes in r²SCAN would leave a gap of 2.46 eV, but what it does to this partly filled shell there needn't hold in HSE06.", "The remaining notes are on the crystal's structure and ground state.", "The magnetic order is undecided, since the lowest states are too close to rank with confidence.", "A distortion to a lower symmetry strains the crystal by up to 0.4%, which is averaged out in the structure that is given."]}, "run_times": {"this_property": ["HSE06 single point, 2 runs (10 atoms, 4×4×4 k-mesh, spin-polarised): 2.0 to 4.8 min each on 16 vCPUs (Intel Xeon).", "PBEsol+U single point, 2 runs (10 atoms, 16 k-points, spin-polarised): 6 to 9 s each on 4 vCPUs (Intel Xeon).", "PBEsol+U search for the lowest filling of the orbitals (10 atoms, 16 k-points, spin-polarised, light settings): 2.3 min on 4 vCPUs (Intel Xeon).", "Together these used 2.0 vCPU-hours."]}}